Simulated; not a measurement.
{"formula": "MnCoPt6", "space_group": "C2/m", "property": "plasma frequency and Fermi velocity", "method": {"name": "r²SCAN", "program": "The DFT code and BoltzTraP2 26.3.1", "known_error": "In our tests on 28 metals, its plasma frequencies missed the measured ones by 13% in the median and were mostly too high, most of all in the magnets Fe and FeSn, at 1.7 and 2.6 times the measured."}, "notes": ["BoltzTraP2 interpolated the bands from 10918 irreducible k-points. The sums over the Fermi surface are at 300 K, without spin–orbit coupling. The plasma frequency is Drude's, unscreened. All electrons are taken to have one mean free path λ, which isn't calculated. Correlations that make electrons heavier are left out.", "These are the figures of the magnetic order that is given, and can change much with that order.", "The remaining notes are on the crystal's structure and ground state.", "r²SCAN puts the magnetic metals Cr, Fe and Co too low in energy beside many of their compounds, so one that has been made can seem unstable, most of all where that element is among its competing phases.", "r²SCAN can give a metal moments that are too large, or that the real one lacks, and can choose the wrong order."], "structure": {"cell": {"a": 8.693, "b": 3.906, "c": 7.801, "beta": 116.69}, "sites": [["Mn", "2a", 0, 0, 0], ["Co", "2c", 0, 0, 0.5], ["Pt", "4i", 0.251, 0, 0.3765], ["Pt", "4i", 0.2476, 0, 0.8723], ["Pt", "4i", 0.5002, 0, 0.2504]], "relaxed_in": "r²SCAN", "starting_structure": "a calculated one from the Alexandria database"}, "values": {"plasma_frequency_eV": 4.35, "rms_fermi_velocity_1e5_m_per_s": 3.47, "resistivity_times_mean_free_path_1e-16_ohm_m2": 10.8, "lowest_plasma_frequency_eV": 4.18, "highest_plasma_frequency_eV": 4.51, "resistivity_times_mean_free_path_along_best_axis_1e-16_ohm_m2": 10.3, "resistivity_times_mean_free_path_along_worst_axis_1e-16_ohm_m2": 11.3, "spin_polarisation_of_current_percent": 34}, "ground_state": {"method": "r²SCAN", "program": "dft", "energy_above_hull_meV_per_atom": 60, "magnetic_order": "ferromagnetic"}, "notes_on_the_results": {"notes": ["The plasma frequency is 4.51 eV at 9° from the normal to the bc plane, 4.34 along b and 4.18 at 9° from c, with a root mean square of 4.35.", "The resistivity times λ is 10.3 × 10⁻¹⁶ Ω m² at 2° from [101], 10.8 along b and 11.3 at 9° from [10−1], with a harmonic mean of 10.8.", "The mean plasma frequency is 3.56 eV for the majority spin and 2.49 eV for the minority spin, which add in squares. In these sums the two spins have 0.35 and 0.54 states per eV and atom, with root-mean-square velocities of 4.54 and 2.55 × 10⁵ m/s. With one relaxation time, the current's spin polarisation is 34%, in favour of the majority spin."]}, "run_times": {"this_property": ["r²SCAN single point with band energies, 41 runs (8 atoms, 810 k-points, spin-polarised): from 18 s (bands at 475 k-points) to 75 s (bands at 455 k-points) on 16 vCPUs, summing to 28 min.", "BoltzTraP2, band interpolation and Boltzmann transport, 3 runs (8 atoms, 15 bands): from 20 s (518 irreducible k-points) to 29 s (163 irreducible k-points) on 4 vCPUs (Intel Xeon), summing to 75 s.", "BoltzTraP2, band interpolation and Boltzmann transport, 2 runs (8 atoms, 15 bands): 41 s (3,727 irreducible k-points) and 5.6 min (10,918 irreducible k-points) on 32 vCPUs (AMD EPYC).", "Together these used 11 vCPU-hours."]}}